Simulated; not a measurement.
{"formula": "CuMnHfSe4", "space_group": "Imma", "property": "phonon spectrum", "method": {"name": "harmonic phonons by finite displacements in r²SCAN", "program": "The DFT code for the forces and phonopy 4.13 for the interpolation, with our own scripts for the force constants and sums", "known_error": "In our tests on crystals that r²SCAN makes magnetic metals, the highest optical frequency at Γ, without any longitudinal shift, was typically 4% from the measured one and at worst 19% (12 crystals), but it gave a stable ferromagnet (hcp Co) a large imaginary mode in two programs."}, "notes": ["The force constants are from frozen waves at 5 distinct wavevectors, on a superlattice that is at least 15 Å across.", "The electrons are smeared by 0.15 eV, which weakens any anomaly that comes from the Fermi surface.", "The sums over the modes are given whether or not the crystal survives to each temperature, and leave out anharmonicity, thermal expansion, the electrons' part and the spins' part.", "The k-points can move a metal's low modes far: in our tests a denser mesh raised one by half in one metal, and made a large imaginary one real in another.", "An instability that the Fermi surface causes between the calculated wavevectors could be missed, as could a weak one to a uniform strain.", "The Debye temperature is that of a Debye spectrum with the same mean frequency, and can lie far from the usual one, which rests on the sound waves.", "The dispersion's lines are in the reciprocal axes of the conventional cell, and run from Γ up to the wave that doubles the primitive cell. A point with * is interpolated, which is least sure for the lowest branches, and can make a real mode imaginary.", "Wavevectors q are in the reciprocal axes of the conventional cell.", "The values leave out spin–orbit coupling.", "The remaining notes are on the crystal's structure and ground state.", "Without a U, r²SCAN can turn an insulating sulfide or selenide with moments into a metal, as r²SCAN did GaV₄S₈ in our tests, though most such metals had no gap in HSE06 either.", "r²SCAN can give a metal moments that are too large, or that the real one lacks, and can choose the wrong order."], "caution": "Some of these results are doubtful; see the notes after them.", "values": {"has_imaginary_modes": false, "highest_frequency_cm-1": 235, "optical_frequencies_at_gamma_cm-1": [50, 53, 54, 62, 67, 69, 74, 81, 83, 83, 88, 103, 113, 121, 121, 124, 139, 141, 146, 148, 154, 162, 162, 166, 166, 174, 178, 181, 181, 182, 188, 199, 203, 214, 216, 222, 228, 228, 235], "frequencies_at_zone_boundary_cm-1": {"q = (0, 1/2, 1/2)": [29, 30, 50, 59, 60, 63, 64, 67, 72, 80, 92, 96, 103, 105, 110, 113, 114, 120, 122, 131, 142, 144, 150, 150, 154, 156, 169, 169, 171, 171, 176, 182, 191, 193, 208, 209, 214, 217, 218, 219, 227, 229], "q = (0, 0, 1)": [34, 41, 52, 56, 57, 61, 66, 70, 78, 87, 89, 91, 97, 105, 110, 113, 119, 122, 123, 135, 139, 147, 147, 149, 151, 159, 168, 168, 168, 173, 175, 190, 197, 200, 201, 203, 206, 210, 224, 224, 225, 228], "q = (1/2, 0, 1/2)": [40, 41, 41, 42, 62, 64, 69, 75, 76, 85, 93, 97, 103, 106, 109, 111, 112, 117, 129, 136, 142, 148, 152, 158, 158, 160, 166, 170, 172, 175, 179, 179, 188, 198, 201, 206, 207, 209, 218, 228, 228, 230], "q = (1/2, 1/2, 0)": [47, 47, 52, 52, 64, 64, 72, 72, 84, 84, 89, 89, 96, 96, 103, 103, 128, 128, 131, 131, 142, 142, 155, 155, 162, 162, 166, 166, 169, 169, 181, 181, 195, 195, 207, 207, 213, 213, 217, 217, 227, 227]}, "dispersion_cm-1": {"(ζ, 0, 0)": {"ζ = 0": [0, 0, 0, 50, 53, 54, 62, 67, 69, 74, 81, 83, 83, 88, 103, 113, 121, 121, 124, 139, 141, 146, 148, 154, 161, 162, 166, 166, 174, 178, 181, 181, 182, 188, 199, 203, 214, 216, 222, 228, 228, 235], "ζ = 1/2*": [35, 42, 48, 48, 59, 61, 68, 74, 80, 85, 85, 91, 99, 103, 108, 115, 119, 119, 128, 137, 140, 143, 153, 157, 160, 161, 166, 169, 170, 176, 178, 187, 187, 191, 198, 206, 207, 212, 221, 223, 229, 231], "ζ = 1": [34, 41, 52, 56, 57, 61, 66, 70, 78, 87, 89, 91, 97, 105, 110, 113, 119, 122, 123, 135, 139, 147, 147, 149, 151, 159, 168, 168, 168, 173, 175, 190, 197, 200, 201, 203, 206, 210, 224, 224, 225, 228]}, "(0, ζ, 0)": {"ζ = 0": [0, 0, 0, 50, 53, 54, 62, 67, 69, 74, 81, 83, 83, 88, 103, 113, 121, 121, 124, 139, 141, 146, 148, 154, 161, 162, 166, 166, 174, 178, 181, 181, 182, 188, 199, 203, 214, 216, 222, 228, 228, 235], "ζ = 1/2*": [28, 39, 54, 55, 61, 61, 64, 67, 72, 80, 83, 91, 99, 107, 109, 112, 119, 121, 125, 131, 141, 144, 146, 147, 157, 159, 168, 169, 170, 173, 175, 183, 190, 193, 208, 211, 212, 217, 218, 221, 226, 228], "ζ = 1": [34, 41, 52, 56, 57, 61, 66, 70, 78, 87, 89, 91, 97, 105, 110, 113, 119, 122, 123, 135, 139, 147, 147, 149, 151, 159, 168, 168, 168, 173, 175, 190, 197, 200, 201, 203, 206, 210, 224, 224, 225, 228]}, "(0, 0, ζ)": {"ζ = 0": [0, 0, 0, 50, 53, 54, 62, 67, 69, 74, 81, 83, 83, 88, 103, 113, 121, 121, 124, 139, 141, 146, 148, 154, 161, 162, 166, 166, 174, 178, 181, 181, 182, 188, 199, 203, 214, 216, 222, 228, 228, 235], "ζ = 1/2*": [28, 31, 50, 52, 53, 56, 61, 66, 69, 83, 90, 90, 92, 102, 105, 112, 114, 119, 127, 140, 145, 146, 147, 147, 158, 160, 166, 167, 172, 174, 178, 188, 189, 191, 199, 205, 210, 215, 222, 226, 229, 231], "ζ = 1": [34, 41, 52, 56, 57, 61, 66, 70, 78, 87, 89, 91, 97, 105, 110, 113, 119, 122, 123, 135, 139, 147, 147, 149, 151, 159, 168, 168, 168, 173, 175, 190, 197, 200, 201, 203, 206, 210, 224, 224, 225, 228]}}, "density_of_states": {"bin_width_cm-1": 20, "percent_of_modes": [0, 3, 9, 11, 9, 9, 8, 12, 13, 8, 11, 8]}, "mean_frequency_cm-1": 137, "mean_frequency_by_element_cm-1": {"Cu": 128, "Mn": 159, "Hf": 94, "Se": 145}, "debye_temperature_of_the_mean_frequency_K": 263, "widest_gap_cm-1": 0, "zero_point_energy_meV_per_atom": 25.5, "vibrational_free_energy_meV_per_atom": {"50 K": 25, "100 K": 19, "200 K": -4, "298 K": -39, "600 K": -190, "1000 K": -449}, "vibrational_entropy_J_per_K_mol_atoms": {"50 K": 5.4, "100 K": 14.9, "200 K": 29.3, "298 K": 38.6, "600 K": 55.7, "1000 K": 68.3}, "isochoric_heat_capacity_J_per_K_mol_atoms": {"50 K": 9.5, "100 K": 17.9, "200 K": 22.8, "298 K": 23.9, "600 K": 24.7, "1000 K": 24.8}, "isochoric_specific_heat_at_298_K_J_per_g_K": 0.273, "mean_on_site_force_constant_N_per_m": {"Cu": 70, "Mn": 90, "Hf": 126, "Se": 112}, "rms_displacement_along_one_axis_at_298_K_Å": {"Cu": 0.117, "Mn": 0.104, "Hf": 0.109, "Se": 0.101}, "rms_displacement_along_one_axis_at_0_K_Å": {"Cu": 0.05, "Mn": 0.048, "Hf": 0.037, "Se": 0.043}, "rms_displacement_by_axis_at_298_K_Å": {"Cu": {"a": 0.113, "b": 0.119, "c": 0.12}, "Mn": {"a": 0.106, "b": 0.1, "c": 0.106}, "Hf": {"a": 0.102, "b": 0.11, "c": 0.114}, "Se": {"a": 0.098, "b": 0.099, "c": 0.105}}}, "structure": {"cell": {"a": 7.581, "b": 7.627, "c": 10.73}, "sites": [["Cu", "4e", 0, 0.25, 0.6181], ["Mn", "4a", 0, 0, 0], ["Hf", "4c", 0.25, 0.25, 0.25], ["Se", "8h", 0, 0.004, 0.2469], ["Se", "8i", 0.236, 0.25, 0.0023]], "relaxed_in": "r²SCAN", "starting_structure": "a calculated one, made by putting other elements into a structure from the Materials Project or the Crystallography Open Database and relaxing it with the learned potential PET-OMat"}, "ground_state": {"method": "r²SCAN", "program": "dft", "energy_above_hull_meV_per_atom": 22, "magnetic_order": "ferromagnetic"}, "notes_on_the_results": {"notes": ["The zone's boundary is listed only where a wave doubles the cell. The softest mode there has 58% of its kinetic energy on Hf and 36% on Se, and moves the atoms mostly along a. Hf moves furthest.", "The spectrum has no gap wider than 6 cm⁻¹.", "It's calculated as a metal, without LO–TO splitting, so if the real crystal has a gap, the top of each band of modes may be too low.", "The forces are those of its calculated ferromagnetic order at 0 K."]}, "run_times": {"this_property": ["r²SCAN single point, 65 runs (spin-polarised): from 12 s (14 atoms, 128 k-points) to 6.9 min (28 atoms, 64 k-points) on 16 vCPUs, summing to 1.7 h.", "phonopy, phonon spectrum and thermal properties from given force constants (14 atoms): 2 s on 4 vCPUs (Intel Xeon).", "phonopy, phonon density of states from given force constants (14 atoms): 1 s on 4 vCPUs (Intel Xeon).", "phonopy, phonon dispersion from given force constants (14 atoms): 1 s on 4 vCPUs (Intel Xeon).", "Together these used 28 vCPU-hours."]}}